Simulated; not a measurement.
{"formula": "Cu15Ti2V3S20", "space_group": "P-42m", "property": "relaxed structure and formation energy", "method": {"name": "r²SCAN", "program": "dft", "known_error": "On compounds other than oxides and halides in our tests, it missed measured formation enthalpies by 0.06 eV per atom and volumes by 1.6% on average. Its competing phases and elements may have used any of our builds. Put on one zero, their energies agreed within 0.13 meV per atom in nine of ten, but about one magnetic run in fifty ended in another state."}, "notes": ["A learned potential took the relaxation's first steps, and DFT finished it. No distortion of lower symmetry was looked for, except any that an order of spins or orbitals brings, so the crystal may be unstable against one.", "The hull is built from a list of measured and predicted phases of these elements, in the same method. Most of those were relaxed by a learned potential and then loosely by DFT, which in a few left the potential's cell as it was.", "In our tests the cohesive energies of 22 transition metals missed by 0.4 eV per atom on average, and a compound carries its elements' errors in proportion.", "The states at the Fermi level are averaged over about 0.1 eV.", "A label such as Cu1 counts that element's sites, in the structure's order.", "Our list of phases has no other structure of this formula, so none was compared."], "caution": "Some of these results are doubtful; see the notes after them.", "structure": {"cell": {"a": 5.405, "c": 27.049}, "sites": [["Cu", "1a", 0, 0, 0], ["Cu", "2f", 0.5, 0, 0.5], ["Cu", "2g", 0, 0, 0.2025], ["Cu", "2g", 0, 0, 0.4008], ["Cu", "4m", 0, 0.5, 0.1009], ["Cu", "4m", 0, 0.5, 0.3014], ["Ti", "2g", 0, 0, 0.1014], ["V", "1c", 0, 0, 0.5], ["V", "2g", 0, 0, 0.3016], ["S", "4n", 0.2349, 0.2349, 0.2547], ["S", "4n", 0.2357, 0.2357, 0.4531], ["S", "4n", 0.2361, 0.2361, 0.6516], ["S", "4n", 0.2403, 0.2403, 0.0524], ["S", "4n", 0.2416, 0.2416, 0.8501]], "relaxed_in": "r²SCAN", "before_relaxation": {"source": "a guess, made by putting other elements into another crystal's structure, and relaxing or resizing it with learned potentials", "space_group": "P-42m", "cell": {"a": 5.438, "c": 27.179}, "sites": [["Cu", "1a", 0, 0, 0], ["Cu", "2f", 0.5, 0, 0.5], ["Cu", "2g", 0, 0, 0.2011], ["Cu", "2g", 0, 0, 0.4001], ["Cu", "4m", 0, 0.5, 0.1], ["Cu", "4m", 0, 0.5, 0.3002], ["Ti", "2g", 0, 0, 0.1005], ["V", "1c", 0, 0, 0.5], ["V", "2g", 0, 0, 0.3004], ["S", "4n", 0.233, 0.233, 0.2538], ["S", "4n", 0.2338, 0.2338, 0.4533], ["S", "4n", 0.2344, 0.2344, 0.6528], ["S", "4n", 0.2405, 0.2405, 0.0521], ["S", "4n", 0.2415, 0.2415, 0.8511]]}}, "values": {"formation_energy_eV_per_atom": -0.729, "energy_above_hull_meV_per_atom": 8, "cohesive_energy_eV_per_atom": 4.25, "band_gap_eV": 0.0, "states_at_fermi_level_per_eV_per_atom": 0.42, "unenhanced_sommerfeld_coefficient_mJ_per_K2_per_mol_of_atoms": 0.99, "density_g_per_cm3": 3.87, "volume_Å3_per_atom": 19.76, "magnetic_order": "ferromagnetic", "kind_of_order_is_decided_in_this_method": false, "net_moment_μB_per_formula_unit": 1.16, "dimensions_of_bonding": 3, "is_polar": false, "nearest_neighbours_Å": {"V–S": 2.2, "Ti–S": 2.26, "Cu–S": 2.28}, "neighbours": {"Cu1 and Cu5": "4 S at 2.32 to 2.33 Å and 2 Ti at 2.70 to 2.74 Å [CuS₄ tetrahedron, angles 105 to 112°]", "Cu2, Cu4 and Cu6": "4 S at 2.29 to 2.30 Å and 2 V at 2.68 to 2.70 Å [CuS₄ tetrahedron, angles 103 to 113°]", "Cu3": "4 S (2 at 2.28 and 2 at 2.33 Å), 1 V at 2.68 Å and 1 Ti at 2.73 Å [CuS₄ tetrahedron, angles 104 to 112°]", "Ti": "4 S (2 at 2.26 and 2 at 2.27 Å) and 6 Cu (4 at 2.70, 1 at 2.73 and 1 at 2.74 Å) [TiS₄ tetrahedron]", "V1 and V2": "4 S at 2.20 Å and 6 Cu at 2.68 to 2.70 Å [VS₄ tetrahedron]", "S1, S2 and S3": "1 V at 2.20 Å and 3 Cu at 2.28 to 2.30 Å", "S4 and S5": "1 Ti at 2.26 to 2.27 Å and 3 Cu at 2.32 to 2.33 Å"}, "shortest_distances_of_other_pairs_Å": {"Cu–Cu": 3.8}, "lowest_mixture_of_other_formulas": [{"formula": "Cu3VS4", "space_group": "P-43m", "share_of_atoms": 0.6, "formation_energy_eV_per_atom": -0.718, "structure_is_from": "the Materials Project"}, {"formula": "Cu4TiS4", "space_group": "I-42m", "share_of_atoms": 0.15, "formation_energy_eV_per_atom": -0.729, "structure_is_from": "the Materials Project"}, {"formula": "CuS", "space_group": "R-3m", "share_of_atoms": 0.133, "formation_energy_eV_per_atom": -0.293, "structure_is_from": "our own calculations"}, {"formula": "CuTi2S4", "space_group": "Fd-3m", "share_of_atoms": 0.117, "formation_energy_eV_per_atom": -1.359, "structure_is_from": "the Materials Project"}], "energy_above_that_mixture_meV_per_atom": 8}, "notes_on_the_results": {"notes": ["Through their 4 S, Cu1 and Cu5 each share edges with 2 Ti, and corners with 8 Cu (Cu–S–Cu 111 to 112°). Through their 4 S, Cu2, Cu4 and Cu6 each share edges with 2 V, and corners with 8 Cu (Cu–S–Cu 112 to 113°). Through its 4 S, Cu3 shares edges with 1 Ti and 1 V, and corners with 8 Cu (Cu–S–Cu 112°). Through its 4 S, Ti shares edges with 6 Cu. Through its 4 S, each V shares edges with 6 Cu.", "The formation energy is relative to fcc Cu, ω-Ti (lower in r²SCAN than its usual form), bcc V and orthorhombic S₈.", "The CuS in the mixture lies 8 meV per atom below a measured form, which is in space group P6_3/mmc (COD 9009723).", "The relaxed crystal is itself among the listed phases, one built by analogy with a form of Cu₁₅Nb₂V₃S₂₀.", "The magnetic order is undecided, since the lowest states are too close to rank with confidence. DFT often gives a metal weak moments that the real one lacks, so this one's may not be real.", "Its Fermi level lies about 0.4 eV below a gap of about 0.9 eV, with 2 holes between them for every 40 atoms."]}, "run_times": {"relaxation_and_ground_state": ["The learned potential PET-OMat, first guess at the structure, which DFT may not use (40 atoms): 14 s on 4 vCPUs (AMD EPYC).", "r²SCAN single point, 13 runs: from 22 s (40 atoms, 50 k-points, spin-polarised, light settings) to 7.2 min (80 atoms, 32 k-points, spin-polarised, light settings) on 16 vCPUs, summing to 26 min.", "r²SCAN relaxation (40 atoms, 50 k-points, spin-polarised, 5 steps): 2.0 min on 16 vCPUs (Intel Xeon).", "r²SCAN single point with band energies, 2 runs (40 atoms, 128 k-points, spin-polarised): 61 s (bands at 6 k-points) and 87 s (bands at 44 k-points) on 16 vCPUs (AMD EPYC).", "Together these used 8.2 vCPU-hours."]}}